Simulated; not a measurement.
{"title": "A matched pair for the selective deposition of HfO₂: Hf(MeCp)₂Me(OMe), with no inhibitor, on Mo(110) and on SiO₂", "precursor": "Hf(MeCp)₂Me(OMe) [methoxo(methyl)bis(methylcyclopentadienyl)hafnium]", "series": ["Selective deposition: Hf(MeCp)₂Me(OMe) [methoxo(methyl)bis(methylcyclopentadienyl)hafnium], with no inhibitor, on two surfaces. The first is each member in turn, and the second is amorphous SiO₂ with 4.1 OH per nm²", "Selective deposition: each precursor, with no inhibitor, on two surfaces. The first is bare Mo(110), and the second is amorphous SiO₂ with 4.1 OH per nm²"], "method": "Plane-wave PAW DFT, on periodic slabs. Learned potentials quenched any glass and proposed the poses and paths, and r²SCAN+rVV10 refined the lowest, so it gives the structures, bond lengths and charges. The other functionals' energies are single points on those structures, with hybrids only where the slab has a gap. A lower pose or path may exist, and only a few sorts of first reaction were searched.", "known_errors": "Such calculations failed our test of whether they predict a measured selectivity. A kinetic rule, which we fixed beforehand, turned their energies into a call of growth on one surface, on the other, or with no selectivity. It was right for 22 of 50 published cases (44%), where always saying “no selectivity” is right for 25. Of the 25 selective cases it got 6 and had 3 backwards, and it called 9 of the other 25 selective. Where all the functionals agreed it was right for 19 of 38. On 24 further cases it got 11, as does that same guess. This tests the slabs, the energies and that rule together, and says nothing of any one energy's accuracy. The simpler comparisons of rates that are given here weren't tested themselves, and neither they nor the methods' agreement should be read as a forecast of whether or where a film grows. Each surface is one small, ideal patch, which is taken to stay as it is. A rate is that of the most reactive site that was found, however scarce, so a face with few such sites can seem as reactive as one with many. Steps, grain boundaries, dirt, later reactions, the precursor's decomposition in the gas and the growth of nuclei are left out, so a ratio of first steps' rates isn't a film's selectivity. This method's transition states missed our check against measurements: r²SCAN+rVV10 put 18 of 19, mostly of small molecules on silicon and metals, lower against the gas than experiments do, and was off by 0.38 eV on average (76% of their mean size, or 3.7 decades in a rate at 250 °C), and rev-vdW-DF2 by 0.30 eV (59%). A second check judged r²SCAN+rVV10's mean errors by pass marks that we fixed beforehand. Its measurements are mostly of small molecules, and its desorptions mostly of weakly bound ones, near 200 K. The 55 free-energy barriers to desorption from metals were 22% off, mostly too high, which passes, but is no better than guessing one value for all (rev-vdW-DF2 was 30% off, mostly too low, and misses). Without Au and Ag r²SCAN+rVV10's error is 32%, which would miss. The 31 on bare oxides and graphite were 18% off, which passes (rev-vdW-DF2 was 29% off, and misses). The 20 prefactors of desorption were 1.5 decades off, mostly too high, which only just passes, but is no better than guessing one value for all. The 16 free-energy barriers to a first reaction on metals were 26% off, mostly too low, which misses (rev-vdW-DF2 was 26% off, mostly too low, and misses). The 14 free-energy barriers to a layer's decomposition on metals were 51% off, mostly too high, which misses, and is no better than guessing one value for all (rev-vdW-DF2 was 50% off, and misses). The worst was four times too high, in a perfect layer that left its fragments no free site, and 3 more layers gave no value. The 10 chances that a precursor reacts at a collision were 4.2 decades off, too high in 8, which misses, and is no better than guessing one value for all (rev-vdW-DF2 was 4.0 decades off, too high in 8, and misses). About half of those references are our estimates from the dose that saturates a face, whereas the calculation is for its best site. The 12 chances that H₂ or CH₄ reacts at a collision with a metal were 1.6 decades off, too high in 12, which passes (rev-vdW-DF2 was 1.0 decades off, too high in 10, and passes). The 43 full layers' densities were 27% off, which misses. On metals the outcome was right for 42 of 43 molecules that react on heating, and 18 of 27 that leave whole, which misses. Another 5 of its slowest cases hadn't ended. No rate was checked for a precursor of Mo, Ru or Hf, on a native oxide, or for any precursor on a layer. The SiO₂ slab isn't in its lowest form. The values here count from the slab as it was prepared, unless they say otherwise.", "definitions": "Energies are electronic ones, in eV, with no zero-point term. A binding energy, a top and a reaction energy count from the surface and the molecule apart, and are negative where they lie lower. A reaction's top is its highest saddle, or what stands in for one, and its products may lie higher still. Its barrier is that top above the whole molecule's bound state, as it's given. No barrier was searched between that state and the gas or a path's start, so the desorption barrier is taken as the binding's size. A reaction's values are those of the site where its path was followed, and its product may lie lower at another. A table of the fastest reaction's rates takes each method's own fastest at each temperature. A star marks what is bound to the surface, and ·H a molecule or ligand that has taken up a hydrogen.", "rates": {"about": "Rates are by transition-state theory, from each named method's energies on r²SCAN+rVV10's structures, with a value for each temperature. The spread is the range of the methods' logarithms. rev-vdW-DF2 and optB88-vdW are close kin, so their agreement shows little. Gases are ideal, with their translation, rigid rotation, symmetry number and spin. Calculated vibrations are r²SCAN+rVV10's harmonic ones, of the whole molecule and of the surface's light atoms that it engages. A small imaginary one counts as real, and any under 50 cm⁻¹ is raised to that. Estimated vibrations come from a rule of ours, which turns a gas's rigid motions into soft vibrations and is fitted to calculated ones, so their prefactors are only typical ones. On 919 calculated states, most of them outside that fit, it misses the free energy's thermal part by 12% on average (about 13-fold in a rate at 280 °C), and by far more with bulky ligands, so it's shifted to match a like calculated state where there is one. Every site is taken to cover 0.2 nm², to match the calculated one, to ignore its neighbours and to trap each molecule that strikes it while it's empty. Desorption follows from that by detailed balance. “At once” marks a constant over kT/h, about 10¹³ s⁻¹, where this theory fails and no spread is given. A reaction's rate is how fast an unreacted site is converted for good, if that were its only reaction. A product can fall back until its by-product leaves, or until a further step uses it up, which is assumed to take a second. Only the time that a site spends unreacted is counted, so a rate can exceed that step's. The rate includes the wait for a molecule, so it can't exceed the collisions, and methods that all reach that limit may still differ on the barrier. Tunnelling, other conformers and a weakly bound molecule's free gliding are left out, so the spread isn't the whole error. These are single steps on an ideal face, and not rates of growth.", "celsius": [150, 250, 350], "pressures_Pa": {"precursor": 10}}, "surfaces": {"Mo(110)": {"is": "bare Mo(110)", "work_function_eV": {"r²SCAN+rVV10": 4.74}}, "SiO₂": {"is": "amorphous SiO₂ with 4.1 OH per nm²", "note": "This is one patch of 1.5 nm² of one glass, whose sites differ from each other and from other patches'. It has strained small rings, and hollows about 5 Å deep.", "its_form_here": "These are the values of another form of the surface, 0.02 eV below the prepared one in r²SCAN+rVV10, to which it relaxed once a molecule was taken off.", "slab's_band_edges_from_the_vacuum_eV": {"r²SCAN+rVV10": {"highest_filled": -7.93, "lowest_empty": -1.73}, "HSE06-D3(BJ)": {"highest_filled": -8.87, "lowest_empty": -1.54}}}}, "precursor_on_the_clean_surfaces": {"Mo(110)": {"cell": "1.12 nm², 64 atoms before the gas, 3×3 k-points and 540 eV", "doubts": ["Some of these results are doubtful; see the notes after them."], "whole_molecule": {"held_by": "4 bonds between its Hf and the face's Mo, 1 bond between its O and the face's Mo, 5 bonds between its C and the face's Mo and 1 bond between its H and the face's Mo", "shortest_distances_Å": {"its Hf to the face's Mo": 2.87, "its O to the face's Mo": 2.13, "its C to the face's Mo": 2.3}, "its_most_stretched_bond": "Hf–C, by 52%", "bader_charge_of_the_bound_molecule_e": -0.99, "binding_energy_eV": {"r²SCAN+rVV10": -2.82, "rev-vdW-DF2": -2.42, "optB88-vdW": -2.35, "spread": "0.47 eV (17%)"}, "vibrations": "calculated", "desorption": {"log10_prefactor_per_second_at_250_C": 21.1, "log10_rate_constant_per_second": {"r²SCAN+rVV10": [-13.9, -7.2, -2.7], "rev-vdW-DF2": [-9.2, -3.4, 0.5], "optB88-vdW": [-8.3, -2.7, 1.1], "spread": [5.6, 4.5, 3.8]}}}, "fastest_reaction_by_r²SCAN+rVV10_at_250_C": {"equation": "Hf(MeCp)₂Me(OMe) → Hf(MeCp)₂(OMe)* + Me*", "doubts": ["Its top is the highest structure on the lowest way through all that DFT's search calculated, and may be no true saddle.", "Some of these results are doubtful; see the notes after them."], "sort": "scission of its Hf–Me bond", "lengths_at_its_top_Å": {"Hf–C, parting": 2.83}, "bader_charge_of_the_gas's_atoms_at_its_end_e": -1.1, "barrier_eV": {"r²SCAN+rVV10": 0.01, "rev-vdW-DF2": 0.0, "optB88-vdW": -0.01, "spread": "0.02 eV"}, "reaction_energy_eV": {"r²SCAN+rVV10": -3.41, "rev-vdW-DF2": -3.03, "optB88-vdW": -2.91, "spread": "0.50 eV (15%)"}, "vibrations": "calculated and estimated", "log10_prefactor_per_second_at_250_C": 12.8, "notes_on_the_results": {"doubts": ["An approximate top stands in for its transition state, so its rate is rough.", "Its reaction energy is that of a lower form of the product, to which no way was calculated."]}}, "log10_rate_of_the_fastest_reaction_per_site_per_second": {"r²SCAN+rVV10": [4.1, 4.1, 4.0], "rev-vdW-DF2": [4.1, 4.1, 4.0], "optB88-vdW": [4.1, 4.1, 4.0], "spread": [0.0, 0.0, 0.0]}, "other_reactions": [{"equation": "Hf(MeCp)₂Me(OMe) → Hf(MeCp)₂Me* + OMe*", "doubts": ["Some of these results are doubtful; see the notes after them."], "r²SCAN+rVV10": {"reaction_energy_eV": -3.02}, "notes_on_the_results": {"doubts": ["At 250 °C its product mostly falls back.", "In its product's settled form a further bond (Hf–C) is 56% longer than in the gas, and so has all but parted.", "On its path the molecule comes near its periodic image, so the values include that contact.", "Its reaction energy is that of a lower form of the product, to which no way was calculated."]}}, {"equation": "Hf(MeCp)₂Me(OMe) → C₁₄H₁₉HfO* + H*, by C–H scission", "notes_on_the_results": {"doubts": ["No path was found."]}}], "notes_on_the_results": {"doubts": ["The bound molecule comes within 2.3 Å of its periodic image, so its energy includes that contact.", "The bound molecule has a bond far longer than in the gas (Hf–C, by 52%), so it's only loosely called whole. Its binding, and the barriers that count from it, are those of a molecule that has already opened or partly come apart.", "No result was reached for scission of one of its C–H bonds, which might be fast."]}}, "SiO₂": {"cell": "1.45 nm², 101 atoms before the gas, 1×1 k-points and 540 eV", "whole_molecule": {"held_by": "1 hydrogen bond between its O and the face's H", "shortest_distances_Å": {"its O to the face's H": 1.56}, "its_most_stretched_bond": "Hf–O, by 4%", "bader_charge_of_the_bound_molecule_e": 0.09, "binding_energy_eV": {"r²SCAN+rVV10": -1.55, "rev-vdW-DF2": -1.45, "optB88-vdW": -1.84, "HSE06-D3(BJ)": -1.7, "ωB97M-V": -1.61, "spread": "0.39 eV (25%)"}, "vibrations": "calculated", "desorption": {"log10_prefactor_per_second_at_250_C": 20.0, "log10_rate_constant_per_second": {"r²SCAN+rVV10": [2.6, 6.0, 8.2], "rev-vdW-DF2": [3.8, 6.9, 9.0], "optB88-vdW": [-0.9, 3.1, 5.8], "HSE06-D3(BJ)": [0.8, 4.5, 6.9], "ωB97M-V": [1.9, 5.4, 7.7], "spread": [4.7, 3.8, 3.2]}}}, "fastest_reaction_by_r²SCAN+rVV10_at_250_C": {"equation": "O–H* + Hf(MeCp)₂Me(OMe) → O–Hf(MeCp)₂(OMe)* + CH₄", "doubts": ["Some of these results are doubtful; see the notes after them."], "sort": "exchange of its Me with the face's O–H", "lengths_at_its_top_Å": {"O–H, parting": 1.29, "Hf–C, parting": 2.41, "H–C, forming": 1.38, "Hf–O, forming": 3.57}, "barrier_eV": {"r²SCAN+rVV10": 0.81, "rev-vdW-DF2": 0.73, "optB88-vdW": 0.78, "HSE06-D3(BJ)": 0.91, "ωB97M-V": 1.0, "spread": "0.27 eV (33%)"}, "reaction_energy_with_the_by_product_in_the_gas_eV": {"r²SCAN+rVV10": -2.88, "rev-vdW-DF2": -2.74, "optB88-vdW": -3.15, "HSE06-D3(BJ)": -2.94, "ωB97M-V": -2.95, "spread": "0.41 eV (14%)"}, "desorption_barrier_of_the_by_product_eV": "The products lie under 0.1 eV higher apart than where the path ended, which may be a strained state.", "vibrations": "calculated and estimated", "log10_prefactor_per_second_at_250_C": 12.4, "notes_on_the_results": {"doubts": ["Another proposed path, which might be lower, came to nothing in DFT."]}}, "log10_rate_of_the_fastest_reaction_per_site_per_second": {"r²SCAN+rVV10": [3.4, 3.3, 2.2], "rev-vdW-DF2": [3.9, 3.1, 2.1], "optB88-vdW": [3.7, 4.1, 4.0], "HSE06-D3(BJ)": [2.4, 3.6, 2.7], "ωB97M-V": [2.5, 2.9, 1.7], "spread": [1.5, 1.2, 2.3]}, "other_reactions": [{"equation": "O–H* + Hf(MeCp)₂Me(OMe) → O–Hf(MeCp)₂Me* + MeOH", "r²SCAN+rVV10": {"reaction_energy_with_the_by_product_in_the_gas_eV": -1.07}}]}}, "comparison": {"about": "These are calculated steps on ideal slabs, and no forecast of whether or where a film grows, even where the methods agree. A rule that we built on such steps called 22 of 50 published cases of selective deposition rightly (44%), where always saying “no selectivity” gets 25. What follows comes from the same states as the rates above. The precursor's uptake is how often an empty site gains it for at least a second. Where the bound molecule stays that long, every collision is assumed to count, less any that a calculated saddle before that state turns back. Otherwise it's the collisions times the chance of its likeliest reaction that leaves its central atom there. It has a range where a product can fall back or carry that atom off, or where the whole molecule, if it ignored its neighbours, would fill most sites but leaves within a second, as the further step that uses that state up takes a second or no time. Where r²SCAN+rVV10 has a by-product leave within that second, its calculated exit is the further step, and gives no range.", "log10_of_the_precursor's_uptake_on_Mo(110)_over_that_on_SiO₂": {"r²SCAN+rVV10": [0.1, 0.8, 1.8], "rev-vdW-DF2": [0.1, 0.9, 1.9], "optB88-vdW": [0.0, 0.0, 0.1], "spread": [0.1, 0.9, 1.8]}, "at_250_C": "By r²SCAN+rVV10, on Mo(110) the precursor binds by 2.8 eV and stays, and is assumed to be taken up at every collision, which is an upper limit, as any barrier on its way in is left out. On Mo(110) its bound state already has a bond far longer than in the gas, and so is partly reacted. On SiO₂ the precursor is taken up by reacting (O–H* + Hf(MeCp)₂Me(OMe) → O–Hf(MeCp)₂(OMe)* + CH₄), at about 10^3 s⁻¹. Its calculated uptake is within tenfold on the two by all 3 methods. It's over 1 s⁻¹ on both by all 3 methods."}, "run_times": {"about": "Measured hours of all the calculations that this pair draws on, most of which other records share. A card is a GPU.", "programs": ["dft", "dft", "PET-MAD-S 1.6.0", "simple-dftd3 1.7"], "r²SCAN+rVV10": {"core_hours": 783.4, "card_hours": 0.44}, "rev-vdW-DF2": {"core_hours": 32.78}, "optB88-vdW": {"core_hours": 39.65}, "HSE06-D3(BJ)": {"core_hours": 0.08, "card_hours": 0.05}, "ωB97M-V": {"core_hours": 0.22, "card_hours": 0.12}, "searches, and other runs": {"core_hours": 162.64, "card_hours": 0.1}}}